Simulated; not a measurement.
{"formula": "Sc2Ni", "space_group": "Pnma", "property": "orbital make-up of the electronic states", "method": {"name": "r²SCAN, with Löwdin's projections of the states", "program": "our DFT code", "known_error": "In our tests on 61 crystals, our DFT code and VASP agreed within 0.05 eV on a centre and 1 point on a share nine times in ten, but another choice of orbitals often changes a share by 10 to 60% of itself, and typically moves a centre by 0.1 eV, or by 0.3 for an early metal's d and 0.7 for a metal's p."}, "notes": ["Our DFT code projects the states on free atoms' orbitals, made orthogonal by Löwdin's method, and our own script averages over energy, so counts and shares are approximate.", "A shell's centre is the mean energy of the middle 80% of its filled states, over all its element's atoms, and its marks are the means around their 10% and 90% points. Its count includes its share of the bonds, so a formally empty shell has one too.", "Energies are from the Fermi level, and states are counted down to −12 eV, or −17 for Sc 3d. A shell may have gaps between its marks, so its centre is a mean and needn't be a level. Weight in a distant band can pull a mark far out, and the centre too.", "Densities of states are of both spins, and are converged to about 5%, except beside narrow peaks and in dips. Those at the Fermi level are averaged over about 0.1 eV, so beside a steep edge they take in its tail.", "The rest of the states lies in shells that aren't named, such as most elements' outer s, or in no orbital, as between the atoms. Most metals' empty p shells aren't projected on, so their neighbours' counts and shares take in part of that weight.", "The d shell of Sc is wide enough to take in part of the neighbours' states, so its weight in the filled states and at the Fermi level can be too high."], "structure": {"cell": {"a": 6.338, "b": 4.471, "c": 7.901}, "sites": [["Sc", "4c", 0.0168, 0.25, 0.1712], ["Sc", "4c", 0.1445, 0.25, 0.5825], ["Ni", "4c", 0.2383, 0.25, 0.9072]], "relaxed_in": "r²SCAN", "starting_structure": "a calculated one from the Open Quantum Materials Database"}, "values": {"filled_shells": {"Sc 3d": {"electrons_per_atom": 1.9, "centre_eV": -1.43, "lower_mark_eV": -2.9, "upper_mark_eV": -0.2}, "Ni 3d": {"electrons_per_atom": 8.9, "centre_eV": -2.07, "lower_mark_eV": -2.5, "upper_mark_eV": -1.5}}, "states_at_the_fermi_level_per_eV_per_atom": 1.05, "mean_states_per_eV_per_atom_in_ranges_from_the_fermi_level": {"−1.5 to 0 eV": 0.76, "−0.3 to 0 eV": 1.03, "0 to 0.3 eV": 0.96, "0 to 1.5 eV": 0.96}, "shares_at_the_fermi_level_percent": {"Sc 3d": 67, "Ni 3d": 10, "the rest": 23}, "states_at_the_fermi_level_per_eV_per_atom_of_its_element": {"Sc 3d": 1.05, "Ni 3d": 0.31}}, "ground_state": {"method": "r²SCAN", "program": "our DFT code", "energy_above_hull_meV_per_atom": 0, "magnetic_order": "none"}, "notes_on_the_results": {"notes": ["Within 1.5 eV of the Fermi level the density of states, per eV and atom and averaged over about 0.1 eV, is highest (2.33) at +1.35 eV. Within 1.5 eV of the Fermi level it is lowest (0.30) at +0.90 eV."]}, "run_times": {"this_property": ["Our DFT code, r²SCAN single point with density of states (12 atoms, 240 k-points, 1,485-point k-mesh for the density of states): 30 s on 16 vCPUs (AMD EPYC)."]}}